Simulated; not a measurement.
{"material": "amorphous Y₀.₆Ga₀.₄O₁.₅ on monolayer MoTe₂", "family": "amorphous insulators on monolayer channels", "design": {"channel": "MoTe2", "host": "Y", "guest": "Ga", "share": 0.4, "nitrogen": 0}, "what": "one periodic stack of amorphous Y₀.₆Ga₀.₄O₁.₅ and monolayer MoTe₂, with two interfaces", "formula": "Ga23Mo12Y35H8O91Te24", "method": "A stack is periodic, with one perfect trigonal prismatic sheet of 12 formula units between the two faces of a film of the insulator. The film was melted and quenched alone by the learned potential PET-MAD, with every mass set to 25 u, and four hydrogens on each face, which extra anions balance (two H₂O in an oxide). Restraints kept it within 21 Å, the anions apart, and each hydrogen on an anion near its face. That potential, with D3's dispersion, laid the sheet on the film and set the stack's height. Then r²SCAN+rVV10 relaxed its atoms for up to about eight steps at Γ, and r²SCAN at one other k-point lined up the sheet and the film's middle by the potentials at their atoms. The insulator's edges are medians over 6 cells of the glass alone, which PET-MAD quenched and r²SCAN relaxed. They are from PBE0 with 1/ε∞ of exact exchange, in one snapshot of PET-MAD's zero-point and 300 K vibrations. The sheet is cut from the 2H crystal, as r²SCAN+rVV10 relaxes that. Its edges are the free sheet's in HSE06, each moved as spin–orbit coupling moves r²SCAN's. The code is our DFT code, but for the crystal, the spin–orbit shifts and the glass's ε∞, which are VASP's.", "check_against_measurements": {"summary": "This method failed its check, against 20 barriers for holes by photoemission on MoS₂ and WS₂ of one or more layers. A change of insulator was 1.31 eV off (root mean square), where 0.5 was allowed and predicting no change gives 1.28. The values were 1.0 eV off, and the worst, one each of TiO₂ and ZnO, 2.5 eV. Three changes of channel on silica were 0.95 eV off, against 0.57. Six conduction edges by internal photoemission were from 0.4 eV too low to 1.4 eV too high. These figures are from before hydrogen was tethered to the anions in the melt. The channel's gap, which the barrier for electrons subtracts, is unchecked, as are the density, the permittivity and the bonds.", "properties": {}}, "caveats": ["The barriers rest on the dipoles of the film's faces, which the potential and the assumed amount of hydrogen set, and the standard errors leave that out. The potential feels no long-range field, and nothing keeps a film unpolarised. So a stack's barriers are for the film's middle, between faces whose own can differ by 2 eV. An insulator that is grown on a sheet may meet it quite differently, and its screening of the sheet's gap isn't included.", "A stack has a gap if r²SCAN gives it over 0.3 eV at its one k-point. The others are averaged in, and the mean is unsound if they are the majority.", "By our own rule, a cell is partly crystallised if its cations' strongest Bragg peak is over half a perfect crystal's. Glassy ones have 0.15 to 0.4 of it, and some lie between.", "The hybrid's gaps of these glasses can miss those of real films by about 2 eV either way. Silica's is 9.9 eV against a measured 8.9 (Afanas'ev and Stesmans, 2000).", "The quick quench leaves defects in some films, such as molecules of water, or silicon with under four anions."], "this_stack": {"electron_barrier_ev": 1.821, "hole_barrier_ev": 2.288, "r2scan_gap_at_one_k_point_ev": 1.498}, "mean_of_all_stacks": {"electron_barrier_ev": 1.876, "hole_barrier_ev": 2.233, "percent_with_a_gap": 100.0}, "partly_crystallised": false, "strongest_bragg_peak_of_the_cations": 0.316, "closest_pair_across_without_hydrogen": {"atoms": "Te–O", "angstrom": 3.02}, "hydrogens_on_no_anion": 0, "oxygens_with_two_or_more_hydrogens": 0, "quench_ps": 14.4, "structure_from_learned_potential": {"lattice_angstrom": [[12.271, 0.0, 0.0], [-6.135, 10.627, 0.0], [0.0, 0.0, 24.956]], "sites_fractional": [["Mo", 0.1577, 0.6577, 0.066], ["Te", 0.823, 0.3214, 0.9952], ["Te", 0.8268, 0.3236, 0.1408], ["Mo", 0.3249, 0.9876, 0.0672], ["Te", 0.9889, 0.652, 0.9937], ["Te", 0.9919, 0.6566, 0.1391], ["Mo", 0.1586, 0.1572, 0.0672], ["Te", 0.8221, 0.8194, 0.9946], ["Te", 0.8255, 0.8198, 0.1376], ["Mo", 0.3252, 0.4896, 0.0673], ["Te", 0.991, 0.1548, 0.9953], ["Te", 0.9913, 0.156, 0.1396], ["Mo", 0.4906, 0.8214, 0.0672], ["Te", 0.157, 0.4872, 0.9957], ["Te", 0.1572, 0.4917, 0.1367], ["Mo", 0.4911, 0.3232, 0.0693], ["Te", 0.1592, 0.9897, 0.995], ["Te", 0.1562, 0.9859, 0.1368], ["Mo", 0.656, 0.6534, 0.0675], ["Te", 0.3272, 0.3238, 0.9961], ["Te", 0.3233, 0.3235, 0.1403], ["Mo", 0.8248, 0.9879, 0.0671], ["Te", 0.4908, 0.6548, 0.9949], ["Te", 0.4899, 0.6547, 0.1396], ["Mo", 0.6607, 0.157, 0.0688], ["Te", 0.3254, 0.823, 0.9942], ["Te", 0.3238, 0.8214, 0.139], ["Mo", 0.8244, 0.4878, 0.0682], ["Te", 0.4936, 0.1564, 0.9978], ["Te", 0.4904, 0.1549, 0.1398], ["Mo", 0.9902, 0.8197, 0.0653], ["Te", 0.6563, 0.4862, 0.9968], ["Te", 0.6583, 0.4892, 0.1408], ["Mo", 0.9892, 0.3214, 0.0669], ["Te", 0.6581, 0.9893, 0.996], ["Te", 0.6581, 0.9875, 0.1395], ["O", 0.1462, 0.8198, 0.7967], ["Y", 0.0016, 0.8288, 0.6584], ["O", 0.1405, 0.4784, 0.3615], ["Ga", 0.176, 0.5694, 0.2956], ["O", 0.6351, 0.6636, 0.3515], ["O", 0.8047, 0.1386, 0.6626], ["O", 0.4229, 0.2269, 0.4819], ["O", 0.1655, 0.0619, 0.5088], ["O", 0.4314, 0.6981, 0.3966], ["O", 0.4273, 0.5251, 0.8325], ["Ga", 0.7911, 0.2854, 0.5039], ["Ga", 0.086, 0.8803, 0.5125], ["O", 0.5527, 0.6177, 0.4619], ["Y", 0.0295, 0.2063, 0.8597], ["Ga", 0.5372, 0.9633, 0.7179], ["O", 0.493, 0.9345, 0.6448], ["Y", 0.5569, 0.4411, 0.4778], ["Y", 0.6301, 0.6087, 0.8016], ["Y", 0.8997, 0.4656, 0.6298], ["O", 0.0275, 0.1474, 0.4202], ["O", 0.4377, 0.8908, 0.4614], ["Ga", 0.634, 0.3781, 0.8471], ["O", 0.9867, 0.6074, 0.5646], ["O", 0.9262, 0.4738, 0.389], ["Y", 0.773, 0.7219, 0.4256], ["O", 0.0528, 0.1883, 0.6899], ["Y", 0.8835, 0.0393, 0.7327], ["O", 0.5394, 0.4269, 0.6731], ["Y", 0.1455, 0.3839, 0.7243], ["O", 0.5407, 0.6343, 0.7263], ["Ga", 0.2869, 0.5376, 0.8214], ["O", 0.9909, 0.6363, 0.6897], ["O", 0.1987, 0.1883, 0.8788], ["Y", 0.5861, 0.4541, 0.3279], ["O", 0.996, 0.8053, 0.4508], ["O", 0.6972, 0.1061, 0.5069], ["Ga", 0.875, 0.3405, 0.8264], ["Y", 0.986, 0.2476, 0.615], ["O", 0.478, 0.293, 0.881], ["O", 0.6107, 0.1357, 0.7243], ["Y", 0.1842, 0.6636, 0.5504], ["O", 0.714, 0.3688, 0.3387], ["Y", 0.5304, 0.2645, 0.7175], ["O", 0.7543, 0.5213, 0.6035], ["O", 0.1702, 0.738, 0.3893], ["O", 0.5501, 0.3958, 0.7866], ["O", 0.759, 0.8137, 0.7794], ["Ga", 0.8376, 0.5788, 0.5369], ["Y", 0.4963, 0.7179, 0.3028], ["Ga", 0.4625, 0.5645, 0.395], ["O", 0.6199, 0.8743, 0.5664], ["O", 0.4767, 0.0885, 0.5621], ["O", 0.3694, 0.6539, 0.5479], ["Ga", 0.8721, 0.5404, 0.744], ["Y", 0.3461, 0.3124, 0.8186], ["O", 0.5858, 0.915, 0.3403], ["O", 0.2403, 0.5803, 0.7584], ["O", 0.5899, 0.6532, 0.61], ["O", 0.1651, 0.4392, 0.251], ["O", 0.9423, 0.7302, 0.8695], ["O", 0.0508, 0.2319, 0.307], ["Y", 0.9493, 0.8492, 0.8023], ["O", 0.8155, 0.6438, 0.7627], ["Y", 0.9702, 0.2758, 0.3778], ["O", 0.7101, 0.2932, 0.8304], ["Y", 0.6515, 0.0695, 0.5925], ["Ga", 0.28, 0.955, 0.7612], ["O", 0.7221, 0.8781, 0.4514], ["O", 0.9587, 0.9214, 0.2584], ["O", 0.9656, 0.8614, 0.5655], ["O", 0.1564, 0.0134, 0.6196], ["Ga", 0.1002, 0.4051, 0.4952], ["O", 0.112, 0.4329, 0.5684], ["O", 0.8453, 0.8936, 0.358], ["O", 0.0025, 0.5141, 0.2779], ["O", 0.953, 0.0398, 0.8135], ["O", 0.4365, 0.3025, 0.2883], ["O", 0.1774, 0.3584, 0.8135], ["O", 0.773, 0.3834, 0.7076], ["Y", 0.362, 0.1935, 0.567], ["O", 0.194, 0.2383, 0.5913], ["Ga", 0.8697, 0.522, 0.3135], ["O", 0.7865, 0.1018, 0.3929], ["O", 0.9386, 0.2948, 0.4721], ["Y", 0.3049, 0.445, 0.5689], ["Y", 0.0696, 0.6707, 0.8545], ["O", 0.0136, 0.4006, 0.6719], ["Y", 0.8035, 0.7481, 0.2906], ["O", 0.3277, 0.512, 0.6537], ["Y", 0.5135, 0.7723, 0.4841], ["O", 0.8147, 0.8362, 0.6603], ["Ga", 0.7861, 0.2351, 0.7156], ["Ga", 0.0951, 0.5715, 0.4049], ["Ga", 0.4317, 0.4806, 0.6958], ["O", 0.7567, 0.5564, 0.2732], ["O", 0.0257, 0.9563, 0.7243], ["O", 0.204, 0.8919, 0.6927], ["O", 0.4101, 0.5171, 0.3179], ["O", 0.9149, 0.6886, 0.3484], ["Ga", 0.7645, 0.4137, 0.414], ["O", 0.6546, 0.9124, 0.7155], ["Y", 0.0429, 0.0513, 0.3331], ["O", 0.2069, 0.8539, 0.544], ["O", 0.2385, 0.1977, 0.3577], ["Y", 0.6578, 0.1571, 0.342], ["O", 0.6617, 0.7878, 0.2483], ["O", 0.9256, 0.0685, 0.5597], ["Y", 0.2051, 0.1304, 0.693], ["O", 0.3848, 0.8858, 0.7529], ["O", 0.3182, 0.7208, 0.2966], ["Y", 0.5057, 0.0924, 0.4706], ["O", 0.8908, 0.239, 0.7706], ["O", 0.4506, 0.0592, 0.3803], ["O", 0.2659, 0.7304, 0.633], ["Y", 0.4592, 0.735, 0.6238], ["Ga", 0.0627, 0.8015, 0.3829], ["O", 0.8464, 0.2518, 0.3005], ["Y", 0.324, 0.9466, 0.6193], ["O", 0.2291, 0.374, 0.4847], ["O", 0.5077, 0.0962, 0.2777], ["O", 0.6954, 0.516, 0.4123], ["Y", 0.3434, 0.1091, 0.3173], ["Y", 0.3808, 0.8487, 0.3781], ["Ga", 0.9959, 0.3381, 0.2678], ["Y", 0.2427, 0.2254, 0.4415], ["O", 0.3919, 0.1582, 0.6541], ["Ga", 0.6875, 0.7802, 0.7108], ["O", 0.7556, 0.6589, 0.5139], ["Y", 0.2683, 0.3312, 0.2907], ["Ga", 0.7234, 0.9333, 0.3774], ["O", 0.1363, 0.5623, 0.4733], ["O", 0.4717, 0.4059, 0.5624], ["O", 0.235, 0.6197, 0.8696], ["O", 0.4309, 0.4024, 0.4087], ["Y", 0.1938, 0.7058, 0.7144], ["O", 0.1523, 0.9507, 0.3491], ["Ga", 0.6024, 0.5103, 0.6104], ["O", 0.7067, 0.5439, 0.8709], ["O", 0.957, 0.5114, 0.8002], ["O", 0.3299, 0.1233, 0.7657], ["O", 0.7722, 0.4304, 0.4958], ["O", 0.8247, 0.2885, 0.5788], ["O", 0.3103, 0.3351, 0.7301], ["Y", 0.8591, 0.077, 0.4751], ["O", 0.9518, 0.3205, 0.883], ["Y", 0.7622, 0.8121, 0.5736], ["Ga", 0.0752, 0.0641, 0.5697], ["O", 0.6852, 0.2454, 0.4327], ["O", 0.1969, 0.1245, 0.2601], ["H", 0.5311, 0.1288, 0.2418], ["H", 0.1709, 0.0981, 0.2239], ["H", 0.6941, 0.868, 0.2307], ["H", 0.0266, 0.9266, 0.2375], ["H", 0.4677, 0.2367, 0.9099], ["H", 0.8004, 0.6058, 0.8726], ["H", 0.2523, 0.6052, 0.9059], ["H", 0.2053, 0.1288, 0.9017]]}, "structure_after_r2scan": {"lattice_angstrom": [[12.271, 0.0, 0.0], [-6.135, 10.627, 0.0], [0.0, 0.0, 24.956]], "sites_fractional": [["Mo", 0.1146, 0.6221, 0.065], ["Te", 0.7793, 0.2863, 0.9915], ["Te", 0.7833, 0.2872, 0.1391], ["Mo", 0.2845, 0.9526, 0.0659], ["Te", 0.9472, 0.6161, 0.9922], ["Te", 0.9491, 0.6211, 0.138], ["Mo", 0.1174, 0.1246, 0.0657], ["Te", 0.7805, 0.7837, 0.9916], ["Te", 0.7863, 0.7859, 0.1369], ["Mo", 0.2827, 0.4552, 0.0667], ["Te", 0.9501, 0.1194, 0.9928], ["Te", 0.9479, 0.1202, 0.1374], ["Mo", 0.4463, 0.7851, 0.0663], ["Te", 0.1144, 0.4523, 0.9938], ["Te", 0.1091, 0.4517, 0.1353], ["Mo", 0.4464, 0.2867, 0.0681], ["Te", 0.1178, 0.9554, 0.9939], ["Te", 0.1152, 0.9521, 0.1347], ["Mo", 0.6158, 0.6222, 0.0665], ["Te", 0.2854, 0.2914, 0.9946], ["Te", 0.2811, 0.2902, 0.1396], ["Mo", 0.7849, 0.9512, 0.0648], ["Te", 0.4485, 0.6204, 0.9939], ["Te", 0.4483, 0.6209, 0.1393], ["Mo", 0.6174, 0.1235, 0.0665], ["Te", 0.2822, 0.7875, 0.9933], ["Te", 0.2805, 0.7852, 0.1388], ["Mo", 0.7832, 0.4518, 0.0665], ["Te", 0.4497, 0.122, 0.9957], ["Te", 0.4482, 0.1195, 0.1388], ["Mo", 0.947, 0.7836, 0.0634], ["Te", 0.6134, 0.452, 0.9965], ["Te", 0.6165, 0.4547, 0.1393], ["Mo", 0.9427, 0.2832, 0.0638], ["Te", 0.6154, 0.9537, 0.9948], ["Te", 0.6173, 0.9536, 0.1366], ["O", 0.1617, 0.8168, 0.7939], ["Y", 0.0206, 0.835, 0.6554], ["O", 0.1501, 0.4931, 0.3621], ["Ga", 0.1887, 0.5878, 0.297], ["O", 0.6464, 0.6778, 0.3524], ["O", 0.8152, 0.1281, 0.6618], ["O", 0.4363, 0.2466, 0.4847], ["O", 0.179, 0.0731, 0.5075], ["O", 0.4402, 0.7118, 0.398], ["O", 0.4319, 0.5236, 0.8348], ["Ga", 0.8001, 0.2958, 0.505], ["Ga", 0.1007, 0.8927, 0.5111], ["O", 0.5656, 0.6342, 0.4627], ["Y", 0.022, 0.1898, 0.8595], ["Ga", 0.5494, 0.9675, 0.713], ["O", 0.5013, 0.95, 0.6405], ["Y", 0.5699, 0.4595, 0.4801], ["Y", 0.637, 0.6123, 0.8025], ["Y", 0.909, 0.4728, 0.6295], ["O", 0.0384, 0.1593, 0.4202], ["O", 0.4491, 0.9064, 0.4624], ["Ga", 0.6363, 0.3773, 0.8474], ["O", 1.0, 0.6274, 0.5694], ["O", 0.9369, 0.4903, 0.3899], ["Y", 0.7846, 0.7365, 0.426], ["O", 0.0606, 0.1865, 0.6889], ["Y", 0.8884, 0.0191, 0.724], ["O", 0.5367, 0.4216, 0.6741], ["Y", 0.1207, 0.3639, 0.7355], ["O", 0.5456, 0.6213, 0.731], ["Ga", 0.2912, 0.5347, 0.8227], ["O", 0.0039, 0.6383, 0.6921], ["O", 0.1943, 0.1685, 0.8733], ["Y", 0.5962, 0.4689, 0.3303], ["O", 0.0057, 0.8183, 0.4505], ["O", 0.7076, 0.1159, 0.5068], ["Ga", 0.8745, 0.3351, 0.8278], ["Y", 0.9982, 0.2503, 0.6148], ["O", 0.4807, 0.2901, 0.8819], ["O", 0.6339, 0.1399, 0.7208], ["Y", 0.1976, 0.6767, 0.5519], ["O", 0.7239, 0.3835, 0.3406], ["Y", 0.5478, 0.2684, 0.7197], ["O", 0.7637, 0.5292, 0.6056], ["O", 0.1807, 0.7515, 0.3901], ["O", 0.5542, 0.3981, 0.7875], ["O", 0.7659, 0.814, 0.7684], ["Ga", 0.85, 0.5938, 0.5395], ["Y", 0.5054, 0.7318, 0.3046], ["Ga", 0.4707, 0.5783, 0.3969], ["O", 0.6344, 0.8829, 0.5656], ["O", 0.4896, 0.1068, 0.5617], ["O", 0.3829, 0.6661, 0.5477], ["Ga", 0.8822, 0.5401, 0.7455], ["Y", 0.3493, 0.3117, 0.82], ["O", 0.5954, 0.9281, 0.3414], ["O", 0.2371, 0.569, 0.759], ["O", 0.6256, 0.6776, 0.625], ["O", 0.1798, 0.4598, 0.2517], ["O", 0.9601, 0.7415, 0.8688], ["O", 0.0636, 0.2481, 0.3074], ["Y", 0.9545, 0.8466, 0.7991], ["O", 0.8225, 0.6402, 0.7659], ["Y", 0.9834, 0.2888, 0.3795], ["O", 0.7105, 0.2934, 0.8257], ["Y", 0.6649, 0.0787, 0.5921], ["Ga", 0.2922, 0.9591, 0.7598], ["O", 0.734, 0.892, 0.4504], ["O", 0.9755, 0.93, 0.2585], ["O", 0.9827, 0.8729, 0.5651], ["O", 0.1728, 0.0265, 0.6192], ["Ga", 0.1068, 0.417, 0.4976], ["O", 0.1176, 0.4436, 0.5715], ["O", 0.8572, 0.91, 0.3571], ["O", 0.0146, 0.5318, 0.2795], ["O", 0.9513, 0.0326, 0.8084], ["O", 0.4465, 0.3183, 0.2891], ["O", 0.1777, 0.3552, 0.8214], ["O", 0.7812, 0.387, 0.7069], ["Y", 0.3822, 0.2149, 0.5703], ["O", 0.2053, 0.2501, 0.59], ["Ga", 0.8792, 0.5366, 0.315], ["O", 0.7984, 0.1172, 0.3932], ["O", 0.9478, 0.3052, 0.4734], ["Y", 0.3148, 0.4596, 0.5687], ["Y", 0.0804, 0.6738, 0.8539], ["O", 0.9955, 0.3818, 0.6765], ["Y", 0.812, 0.7621, 0.2906], ["O", 0.3554, 0.5331, 0.6499], ["Y", 0.5262, 0.7882, 0.485], ["O", 0.8423, 0.8564, 0.66], ["Ga", 0.8132, 0.2454, 0.7111], ["Ga", 0.105, 0.5852, 0.4064], ["Ga", 0.4285, 0.4772, 0.6981], ["O", 0.7655, 0.5702, 0.2745], ["O", 0.0432, 0.9577, 0.7239], ["O", 0.2168, 0.898, 0.6915], ["O", 0.4185, 0.5309, 0.3204], ["O", 0.9244, 0.7041, 0.3487], ["Ga", 0.777, 0.4291, 0.4164], ["O", 0.6251, 0.8728, 0.6974], ["Y", 0.0555, 0.0653, 0.3332], ["O", 0.22, 0.8649, 0.5429], ["O", 0.2506, 0.2136, 0.3582], ["Y", 0.6705, 0.1746, 0.3432], ["O", 0.6667, 0.7985, 0.2485], ["O", 0.9376, 0.0745, 0.5592], ["Y", 0.218, 0.1356, 0.6947], ["O", 0.3995, 0.8927, 0.7502], ["O", 0.3302, 0.7387, 0.2978], ["Y", 0.5151, 0.1076, 0.4716], ["O", 0.909, 0.249, 0.7711], ["O", 0.4625, 0.075, 0.3808], ["O", 0.2784, 0.7387, 0.6337], ["Y", 0.4751, 0.7508, 0.6258], ["Ga", 0.0733, 0.8154, 0.3827], ["O", 0.8608, 0.2695, 0.3021], ["Y", 0.336, 0.9603, 0.6178], ["O", 0.235, 0.3861, 0.4851], ["O", 0.5248, 0.1208, 0.2776], ["O", 0.7075, 0.5308, 0.4145], ["Y", 0.3558, 0.1253, 0.3181], ["Y", 0.3918, 0.8644, 0.3795], ["Ga", 0.0114, 0.3597, 0.2707], ["Y", 0.2552, 0.2402, 0.4425], ["O", 0.4058, 0.1641, 0.6564], ["Ga", 0.6859, 0.7596, 0.6999], ["O", 0.7668, 0.6728, 0.5162], ["Y", 0.2795, 0.3464, 0.2911], ["Ga", 0.7352, 0.949, 0.377], ["O", 0.1414, 0.5732, 0.4753], ["O", 0.4875, 0.4299, 0.5648], ["O", 0.2446, 0.6232, 0.8705], ["O", 0.4426, 0.4176, 0.4108], ["Y", 0.2087, 0.7109, 0.7154], ["O", 0.1659, 0.9666, 0.3509], ["Ga", 0.6135, 0.521, 0.6164], ["O", 0.712, 0.541, 0.8739], ["O", 0.962, 0.5082, 0.8035], ["O", 0.3418, 0.1272, 0.7665], ["O", 0.7906, 0.4469, 0.4981], ["O", 0.8332, 0.2942, 0.5804], ["O", 0.3032, 0.3374, 0.7331], ["Y", 0.8701, 0.0887, 0.4752], ["O", 0.9358, 0.296, 0.8849], ["Y", 0.7837, 0.8313, 0.574], ["Ga", 0.0913, 0.0753, 0.5688], ["O", 0.6961, 0.2608, 0.4349], ["O", 0.2078, 0.1377, 0.2593], ["H", 0.5493, 0.1663, 0.2443], ["H", 0.1556, 0.0961, 0.2289], ["H", 0.6975, 0.8769, 0.2296], ["H", 0.0405, 0.9192, 0.2422], ["H", 0.4643, 0.2192, 0.9042], ["H", 0.8044, 0.5994, 0.8734], ["H", 0.295, 0.6456, 0.9026], ["H", 0.195, 0.0961, 0.8877]]}, "definitions": "The barrier for holes is the channel's valence edge less the insulator's, and that for electrons is the insulator's conduction edge less the channel's. By our own rule, the glass's valence edge passes over one filled level for every 20 anions, which in oxides usually puts it 0.2 to 0.7 eV under the highest, and with nitrogen can put it further. Its conduction edge passes over up to as many empty levels that are spread over fewer than ten atoms.", "run_times": ["r²SCAN and HSE06 on the channel in our DFT code, 2 runs (3 to 12 atoms): 17 to 235 s each on 16 vCPUs (AMD EPYC, Intel Xeon).", "melt, quench and vibrations of the glass with PET-MAD, 6 runs (105 atoms): 2,072 to 2,583 s each on 4 vCPUs (AMD EPYC).", "r²SCAN relaxation of the glass in our DFT code, 6 runs (105 atoms): 153 to 570 s each on 16 vCPUs (AMD EPYC, Intel Xeon).", "levels of the glass in our DFT code, once with HSE06 and twice with dielectric-dependent PBE0, 6 runs (105 atoms): 259 to 563 s each on 16 vCPUs (AMD EPYC, Intel Xeon).", "melt and quench of the film with PET-MAD, 16 runs (157 atoms): 2,466 to 3,402 s each on 4 vCPUs (AMD EPYC).", "relaxation of the sheet on the film with PET-MAD and D3, 16 runs (193 atoms): 459 to 888 s each on 4 vCPUs (AMD EPYC, Intel Xeon).", "r²SCAN+rVV10 relaxation of the stack in our DFT code, 15 runs (193 atoms): 101 to 223 s each on 16 vCPUs (AMD EPYC, Intel Xeon).", "r²SCAN+rVV10 relaxation of the stack in our DFT code, with no result as it stopped with an error, 2 runs: 400 to 484 s each on 16 vCPUs (AMD EPYC)."]}